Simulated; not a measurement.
{"formula": "C6H6BiCl4N3", "space_group": "P-1", "property": "electric field gradients and quadrupole couplings", "method": {"name": "r²SCAN+rVV10", "program": "dft", "known_error": "In our tests on 74 crystals, 83 quadrupole couplings of various elements lay typically 10% from the measured ones, and within 25% four times in five, though small ones can be far off."}, "notes": ["The gradients are for atoms at rest. Vzz is the tensor's principal value of largest size. A coupling is the size of eQVzz/h, for the isotope's tabulated quadrupole moment Q (Stone, IAEA, INDC(NDS)-0833, 2021, and for Bi arXiv:2503.19488). A site's number counts its element's sites in the structure's order. The gradients are calculated with harder PAW data than usual, which can change the gradients at elements other than Bi by about a tenth.", "Spin–orbit coupling is left out, which can move the gradients at and beside Bi. In our tests it moved some heavy elements' by next to nothing, and Bi's in Bi₂Se₃ by over half.", "Our tests had no ²H, and no ¹⁴N in a molecule. Where water or a CH₃, NH₃ or NH₄ group turns, a measured coupling is an average, and can be far smaller."], "caution": "Some of these results are doubtful; see the notes after them.", "values": {"sites": {"Bi": {"Vzz_1e21_V_per_m2": 18.9, "asymmetry": 0.72, "Vzz_axis": "towards a neighbouring Cl", "isotope": "209Bi", "quadrupole_coupling_size_MHz": 193, "highest_NQR_line_MHz": 30.7}, "C1": {"Vzz_1e21_V_per_m2": 4.05, "asymmetry": 0.13}, "C2": {"Vzz_1e21_V_per_m2": 3.96, "asymmetry": 0.1}, "C3": {"Vzz_1e21_V_per_m2": 3.31, "asymmetry": 0.49}, "C4": {"Vzz_1e21_V_per_m2": 3.13, "asymmetry": 0.5}, "C5": {"Vzz_1e21_V_per_m2": -3.2, "asymmetry": 0.16}, "C6": {"Vzz_1e21_V_per_m2": -3.16, "asymmetry": 0.18}, "N1": {"Vzz_1e21_V_per_m2": 5.02, "asymmetry": 0.85, "isotope": "14N", "quadrupole_coupling_size_MHz": 2.48, "highest_NQR_line_MHz": 2.39}, "N2": {"Vzz_1e21_V_per_m2": 5.09, "asymmetry": 0.72, "isotope": "14N", "quadrupole_coupling_size_MHz": 2.52, "highest_NQR_line_MHz": 2.34}, "N3": {"Vzz_1e21_V_per_m2": -8.92, "asymmetry": 0.59, "isotope": "14N", "quadrupole_coupling_size_MHz": 4.41, "highest_NQR_line_MHz": 3.96}, "H1": {"Vzz_1e21_V_per_m2": 2.72, "asymmetry": 0.05, "isotope": "2H", "quadrupole_coupling_size_MHz": 0.188, "highest_NQR_line_MHz": 0.143}, "H2": {"Vzz_1e21_V_per_m2": 2.68, "asymmetry": 0.05, "isotope": "2H", "quadrupole_coupling_size_MHz": 0.186, "highest_NQR_line_MHz": 0.141}, "H3": {"Vzz_1e21_V_per_m2": 2.75, "asymmetry": 0.07, "isotope": "2H", "quadrupole_coupling_size_MHz": 0.19, "highest_NQR_line_MHz": 0.146}, "H4": {"Vzz_1e21_V_per_m2": 2.75, "asymmetry": 0.06, "isotope": "2H", "quadrupole_coupling_size_MHz": 0.19, "highest_NQR_line_MHz": 0.145}, "H5": {"Vzz_1e21_V_per_m2": 3.15, "asymmetry": 0.16, "isotope": "2H", "quadrupole_coupling_size_MHz": 0.218, "highest_NQR_line_MHz": 0.172}, "H6": {"Vzz_1e21_V_per_m2": 2.94, "asymmetry": 0.15, "isotope": "2H", "quadrupole_coupling_size_MHz": 0.203, "highest_NQR_line_MHz": 0.16}, "Cl1": {"Vzz_1e21_V_per_m2": 13.5, "asymmetry": 0.03, "isotope": "35Cl", "quadrupole_coupling_size_MHz": 26.7, "highest_NQR_line_MHz": 13.4}, "Cl2": {"Vzz_1e21_V_per_m2": 7.27, "asymmetry": 0.61, "isotope": "35Cl", "quadrupole_coupling_size_MHz": 14.4, "highest_NQR_line_MHz": 7.6}, "Cl3": {"Vzz_1e21_V_per_m2": 14.7, "asymmetry": 0.1, "isotope": "35Cl", "quadrupole_coupling_size_MHz": 29.0, "highest_NQR_line_MHz": 14.5}, "Cl4": {"Vzz_1e21_V_per_m2": -6.49, "asymmetry": 0.56, "isotope": "35Cl", "quadrupole_coupling_size_MHz": 12.8, "highest_NQR_line_MHz": 6.74}}}, "structure": {"cell": {"a": 7.289, "b": 8.014, "c": 10.21, "alpha": 83.65, "beta": 79.38, "gamma": 84.69}, "sites": [["Bi", "2i", 0.2155, 0.0814, 0.0887], ["C", "2i", 0.1753, 0.3673, 0.639], ["C", "2i", 0.2025, 0.3987, 0.498], ["C", "2i", 0.2178, 0.4801, 0.7199], ["C", "2i", 0.2722, 0.5451, 0.4313], ["C", "2i", 0.2905, 0.6271, 0.6526], ["C", "2i", 0.3158, 0.6592, 0.5126], ["N", "2i", 0.3549, 0.7634, 0.6937], ["N", "2i", 0.3908, 0.8114, 0.4864], ["N", "2i", 0.415, 0.8733, 0.5945], ["H", "2i", 0.1182, 0.2504, 0.6848], ["H", "2i", 0.1651, 0.3048, 0.4405], ["H", "2i", 0.1966, 0.4568, 0.8279], ["H", "2i", 0.2914, 0.5697, 0.3233], ["H", "2i", 0.3598, 0.7886, 0.7886], ["H", "2i", 0.4323, 0.8778, 0.3957], ["Cl", "2i", 0.0545, 0.0298, 0.3315], ["Cl", "2i", 0.0936, 0.7702, 1.0002], ["Cl", "2i", 0.3267, 0.3624, 0.1187], ["Cl", "2i", 0.4707, 0.0934, 0.8289]], "relaxed_in": "r²SCAN+rVV10", "starting_structure": "a measured one from the Crystallography Open Database"}, "ground_state": {"method": "r²SCAN+rVV10", "program": "dft", "energy_above_hull_meV_per_atom": 212, "magnetic_order": "none"}, "notes_on_the_results": {"notes": ["By Löwdin's projections, Bi's p orbital along the axis of Vzz holds 0.60 electrons, and the two across it 0.63 each on average. These counts move charge from anions to cations, so they compare only between sites with like neighbours, and to about 0.03 electron. In our tests an imbalance of under 0.2 electron followed the gradient poorly.", "Where the asymmetry is near 1, Vzz's sign and axis say little.", "The remaining notes are on the crystal's structure and ground state.", "Spin–orbit coupling narrows the gap in r²SCAN+rVV10 little, if at all. In our tests on such compounds of Pb, Bi or Po, that gap was typically 20 to 30% narrower than HSE06's, which may itself be too wide."]}, "run_times": {"this_property": ["r²SCAN+rVV10 single point with electric field gradients (40 atoms, 72 k-points, 800 eV cutoff): 50 s on 16 vCPUs (AMD EPYC).", "r²SCAN+rVV10 single point (40 atoms, 72 k-points): 34 s on 16 vCPUs (AMD EPYC).", "Together these used 22 vCPU-minutes."]}}